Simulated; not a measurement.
{"formula": "Hf4NbRh3", "space_group": "Pmmm", "property": "plasma frequency and Fermi velocity", "method": {"name": "r²SCAN", "program": "The DFT code and BoltzTraP2 26.3.1", "known_error": "In our tests on 28 metals, its plasma frequencies missed the measured ones by 13% in the median and were mostly too high, most of all in the magnets Fe and FeSn, at 1.7 and 2.6 times the measured."}, "notes": ["BoltzTraP2 interpolated the bands from 1624 irreducible k-points. The sums over the Fermi surface are at 300 K, without spin–orbit coupling. The plasma frequency is Drude's, unscreened. All electrons are taken to have one mean free path λ, which isn't calculated. Correlations that make electrons heavier are left out."], "structure": {"cell": {"a": 3.338, "b": 4.57, "c": 9.283}, "sites": [["Hf", "1a", 0, 0, 0], ["Hf", "1c", 0, 0, 0.5], ["Hf", "2r", 0, 0.5, 0.2559], ["Nb", "1f", 0.5, 0.5, 0], ["Rh", "1h", 0.5, 0.5, 0.5], ["Rh", "2s", 0.5, 0, 0.2622]], "relaxed_in": "r²SCAN", "starting_structure": "a calculated one from the Alexandria database"}, "values": {"plasma_frequency_eV": 4.32, "rms_fermi_velocity_1e5_m_per_s": 4.78, "resistivity_times_mean_free_path_1e-16_ohm_m2": 13.3, "lowest_plasma_frequency_eV": 2.98, "highest_plasma_frequency_eV": 5.56, "resistivity_times_mean_free_path_along_best_axis_1e-16_ohm_m2": 7.94, "resistivity_times_mean_free_path_along_worst_axis_1e-16_ohm_m2": 26.1}, "ground_state": {"method": "r²SCAN", "program": "dft", "energy_above_hull_meV_per_atom": 41, "magnetic_order": "none"}, "notes_on_the_results": {"notes": ["The plasma frequency is 5.56 eV along a, 4.02 along b and 2.98 along c, with a root mean square of 4.32. On their own k-mesh, these sums have 0.55 states per eV and atom at the Fermi level.", "The resistivity times λ is 7.94 × 10⁻¹⁶ Ω m² along a, 16.2 along b and 26.1 along c, with a harmonic mean of 13.3."]}, "run_times": {"this_property": ["r²SCAN single point with band energies (8 atoms, 288 k-points, bands at 107 k-points): 28 s on 4 vCPUs (AMD EPYC).", "r²SCAN single point with band energies, 7 runs (8 atoms, 288 k-points): from 13 s (bands at 249 k-points) to 19 s (bands at 812 k-points) on 16 vCPUs (AMD EPYC), summing to 1.9 min.", "BoltzTraP2, band interpolation and Boltzmann transport, 4 runs (8 atoms, 9 bands): from 4 s (107 irreducible k-points) to 17 s (1,624 irreducible k-points) on 4 vCPUs (AMD EPYC), summing to 33 s.", "Together these used 34 vCPU-minutes."]}}